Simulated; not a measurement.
{"formula": "K2Li4BiSb", "space_group": "Pmm2", "property": "Bader charges", "method": {"name": "r²SCAN+rVV10, with Bader's analysis of the density", "program": "our DFT code", "known_error": "In our tests on over 100 crystals, our DFT code's and VASP's mean charges of an element differed by 0.01 e in the median, and by about 0.3 e at most, in perchlorates, where our DFT code's match a calculation with all the electrons."}, "notes": ["A Bader charge is not an oxidation state: in a salt it's usually smaller, and in an alloy it also counts how the atoms share the space.", "Our own script averages the atoms' charges, and gives any maximum of the density on a bond between two like atoms of a non-metal or metalloid to those atoms.", "The values leave out spin–orbit coupling.", "The remaining notes are on the crystal's structure and ground state.", "Without spin–orbit coupling, the gap in r²SCAN+rVV10 of a compound of Pb, Bi or Po can be far wider than the real one, as it is in PbTe and Bi₂Te₃.", "With spin–orbit coupling a gap in r²SCAN+rVV10 is usually too narrow, so it needn't be nearer the real one than the gap without."], "values": {"mean_charges_e": {"K": 0.74, "Li": 0.85, "Bi": -2.42, "Sb": -2.47}, "mean_basin_volumes_Å3": {"K": 25.5, "Li": 4.5, "Bi": 77.5, "Sb": 75.3}}, "structure": {"cell": {"a": 4.803, "b": 7.114, "c": 6.492}, "sites": [["K", "1a", 0, 0, 0], ["K", "1d", 0.5, 0.5, 0.2232], ["Li", "2g", 0, 0.1961, 0.5026], ["Li", "2h", 0.5, 0.298, 0.7111], ["Bi", "1b", 0, 0.5, 0.7911], ["Sb", "1c", 0.5, 0, 0.4322]], "relaxed_in": "r²SCAN+rVV10", "starting_structure": "a calculated one from the Open Quantum Materials Database"}, "ground_state": {"method": "r²SCAN+rVV10", "program": "our DFT code", "energy_above_hull_meV_per_atom": 1, "magnetic_order": "none"}, "run_times": {"this_property": ["Our DFT code, r²SCAN+rVV10 single point with Bader charges (8 atoms, 200 k-points): 33 s on 4 vCPUs (Intel Xeon)."]}}